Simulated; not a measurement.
{"series": "dissociative adsorption, as the reaction changes (crystal: AlN; face: (0001)-2×2 with metal adatoms; cover of the other sites: none; at an adatom and the nearest rest atom (bare Al and bare Al))", "what_changes": "the reaction", "about": "These values are gathered from the members' own records, and the series may have further members that aren't given here. A pair of members is compared in the methods that have both. The methods disagree on it if two put it in opposite orders, each by more than any stated margin, and it's otherwise too close to tell if one is within that margin. Signs are counted likewise. A percentage is null where the mean size is within the margin. Agreement between methods doesn't show that they're right.", "quantities": [{"quantity": "the barrier from the lowest earlier minimum on the surface to the saddle, in eV", "methods_and_checks": ["Plane-wave PAW DFT on slabs in VASP 6.6.1, with no zero-point terms. A learned potential proposed the structures, r²SCAN+rVV10 converged them, and any other method is a single point on those. This sort of step missed our check against measurements. Against 3 measured activation energies of hydrides' and HCl's sticking on Si(001) and Ge(001), with zero-point terms added and the lowest of our mechanisms for each, r²SCAN+rVV10 was off by 0.33 eV on average (98% of their mean size), and too low in each. On the same structures the error was 0.26 eV (77%) in HSE06-D3(BJ), 0.21 eV (62%) in rev-vdW-DF2, 0.19 eV (57%) in RPBE. An apparent activation energy of sticking is only a rough measure of the saddle's energy from the gas. These checks, and any counts of repeated searches, are from calculations in our DFT code, another code. On our DFT code's structures for 81 cases, VASP's barriers and energies differed from that code's by a mean 0.016 eV in r²SCAN+rVV10 (1.4% of their mean size), by 0.009 eV or less in HSE06-D3(BJ) and RPBE (under 1%), and by 0.031 eV in rev-vdW-DF2 (3%). In the 38 quickest of 64 cases that were repeated whole, r²SCAN+rVV10's values differed by a median 0.013 eV (1%). But three of those searches ended with another path or site, and had values up to fourfold, or 1.5 eV, apart. RPBE has no dispersion term, so can put a state that dispersion binds, as it does a large adsorbed molecule, far too high. The methods' agreement is therefore also counted without it."], "members": [{"member": "Al(CH₃)₃(g) → Al(CH₃)₂* + CH₃*", "note": "A path with no barrier was found."}, {"member": "AsH₃(g) → AsH₂* + H*", "note": "Its own record lists a doubt. In its lowest product a bond of the surface's own has opened. In its lowest product a fragment is also bonded to a further atom of the surface, and other members may have missed such a form.", "r²SCAN+rVV10": 0.51, "HSE06-D3(BJ)": 0.57, "rev-vdW-DF2": 0.46, "RPBE": 0.51}, {"member": "B(C₂H₅)₃(g) → B(C₂H₅)₂* + C₂H₅*", "r²SCAN+rVV10": 0.72, "HSE06-D3(BJ)": 0.75, "rev-vdW-DF2": 0.71, "RPBE": 0.72}, {"member": "H₂(g) → H* + H*", "r²SCAN+rVV10": 0.07, "HSE06-D3(BJ)": 0.13, "rev-vdW-DF2": 0.07, "RPBE": 0.1}, {"member": "H₂O(g) → OH* + H*", "r²SCAN+rVV10": 0.32, "HSE06-D3(BJ)": 0.42, "rev-vdW-DF2": 0.28, "RPBE": 0.33}, {"member": "NH₂N(CH₃)₂(g) → NH₂* + N(CH₃)₂*", "r²SCAN+rVV10": 0.43, "HSE06-D3(BJ)": 0.72, "rev-vdW-DF2": 0.42, "RPBE": 0.4}, {"member": "NH₃(g) → NH₂* + H*", "note": "Its own record lists a doubt. In its lowest product a bond of the surface's own has opened. In its lowest product a fragment is also bonded to a further atom of the surface, and other members may have missed such a form.", "r²SCAN+rVV10": 0.92, "HSE06-D3(BJ)": 1.04, "rev-vdW-DF2": 0.85, "RPBE": 0.92}, {"member": "PH₃(g) → PH₂* + H*", "note": "Its own record lists a doubt.", "r²SCAN+rVV10": 0.67, "HSE06-D3(BJ)": 0.73, "rev-vdW-DF2": 0.61, "RPBE": 0.64}, {"member": "SiH₂Cl₂(g) → SiH₂Cl* + Cl*", "note": "A path with no barrier was found."}, {"member": "SiH₄(g) → SiH₃* + H*", "note": "Other bonds changed too, so its value isn't this step's."}, {"member": "Si₂H₆(g) → SiH₃* + SiH₃*", "note": "Its own record lists a doubt. Its saddle is very loose, or another motion's.", "r²SCAN+rVV10": 0.15, "HSE06-D3(BJ)": 0.23, "rev-vdW-DF2": 0.14, "RPBE": 0.04}, {"member": "Zn(C₂H₅)₂(g) → ZnC₂H₅* + C₂H₅*", "note": "A path with no barrier was found."}], "agreement": {"margin": 0.03, "all methods but RPBE": {"on_each_member's_sign": {"agree": 8, "disagree": 0}, "on_each_pair's_order": {"agree": 24, "disagree": 1, "too_close_to_tell": 3}}, "all methods": {"on_each_member's_sign": {"agree": 8, "disagree": 0}, "on_each_pair's_order": {"agree": 23, "disagree": 2, "too_close_to_tell": 3}}, "HSE06-D3(BJ) against r²SCAN+rVV10": {"on_each_member's_sign": {"agree": 8, "disagree": 0}, "on_each_pair's_order": {"agree": 24, "disagree": 1, "too_close_to_tell": 3}, "mean_difference": 0.1, "mean_absolute_difference_as_percent_of_the_mean_size": 21.1, "mean_absolute_difference_in_changes_between_members_as_percent_of_their_mean_size": 22.8}, "rev-vdW-DF2 against r²SCAN+rVV10": {"on_each_member's_sign": {"agree": 8, "disagree": 0}, "on_each_pair's_order": {"agree": 28, "disagree": 0}, "mean_difference": -0.0313, "mean_absolute_difference_as_percent_of_the_mean_size": 6.6, "mean_absolute_difference_in_changes_between_members_as_percent_of_their_mean_size": 9.0}, "RPBE against r²SCAN+rVV10": {"on_each_member's_sign": {"agree": 8, "disagree": 0}, "on_each_pair's_order": {"agree": 27, "disagree": 1}, "mean_difference": -0.0162, "mean_absolute_difference_as_percent_of_the_mean_size": 5.5, "mean_absolute_difference_in_changes_between_members_as_percent_of_their_mean_size": 12.8}}}, {"quantity": "the largest rise on the whole way from the reactants to the products, any desorption included, in eV", "methods_and_checks": ["Plane-wave PAW DFT on slabs in VASP 6.6.1, with no zero-point terms. A learned potential proposed the structures, r²SCAN+rVV10 converged them, and any other method is a single point on those. This sort of step missed our check against measurements. Against 3 measured activation energies of hydrides' and HCl's sticking on Si(001) and Ge(001), with zero-point terms added and the lowest of our mechanisms for each, r²SCAN+rVV10 was off by 0.33 eV on average (98% of their mean size), and too low in each. On the same structures the error was 0.26 eV (77%) in HSE06-D3(BJ), 0.21 eV (62%) in rev-vdW-DF2, 0.19 eV (57%) in RPBE. An apparent activation energy of sticking is only a rough measure of the saddle's energy from the gas. These checks, and any counts of repeated searches, are from calculations in our DFT code, another code. On our DFT code's structures for 81 cases, VASP's barriers and energies differed from that code's by a mean 0.016 eV in r²SCAN+rVV10 (1.4% of their mean size), by 0.009 eV or less in HSE06-D3(BJ) and RPBE (under 1%), and by 0.031 eV in rev-vdW-DF2 (3%). In the 38 quickest of 64 cases that were repeated whole, r²SCAN+rVV10's values differed by a median 0.013 eV (1%). But three of those searches ended with another path or site, and had values up to fourfold, or 1.5 eV, apart. RPBE has no dispersion term, so can put a state that dispersion binds, as it does a large adsorbed molecule, far too high. The methods' agreement is therefore also counted without it."], "members": [{"member": "Al(CH₃)₃(g) → Al(CH₃)₂* + CH₃*", "note": "A path with no barrier was found. The rise from the adsorbed complex is unknown."}, {"member": "AsH₃(g) → AsH₂* + H*", "note": "Its own record lists a doubt. In its lowest product a bond of the surface's own has opened. In its lowest product a fragment is also bonded to a further atom of the surface, and other members may have missed such a form.", "r²SCAN+rVV10": 0.51, "HSE06-D3(BJ)": 0.57, "rev-vdW-DF2": 0.46, "RPBE": 0.51}, {"member": "B(C₂H₅)₃(g) → B(C₂H₅)₂* + C₂H₅*", "r²SCAN+rVV10": 0.72, "HSE06-D3(BJ)": 0.75, "rev-vdW-DF2": 0.71, "RPBE": 0.99}, {"member": "H₂(g) → H* + H*", "r²SCAN+rVV10": 0.07, "HSE06-D3(BJ)": 0.13, "rev-vdW-DF2": 0.07, "RPBE": 0.1}, {"member": "H₂O(g) → OH* + H*", "r²SCAN+rVV10": 0.32, "HSE06-D3(BJ)": 0.42, "rev-vdW-DF2": 0.28, "RPBE": 0.33}, {"member": "NH₂N(CH₃)₂(g) → NH₂* + N(CH₃)₂*", "r²SCAN+rVV10": 0.43, "HSE06-D3(BJ)": 0.72, "rev-vdW-DF2": 0.42, "RPBE": 0.4}, {"member": "NH₃(g) → NH₂* + H*", "note": "Its own record lists a doubt. In its lowest product a bond of the surface's own has opened. In its lowest product a fragment is also bonded to a further atom of the surface, and other members may have missed such a form.", "r²SCAN+rVV10": 0.92, "HSE06-D3(BJ)": 1.04, "rev-vdW-DF2": 0.85, "RPBE": 0.92}, {"member": "PH₃(g) → PH₂* + H*", "note": "Its own record lists a doubt.", "r²SCAN+rVV10": 0.67, "HSE06-D3(BJ)": 0.73, "rev-vdW-DF2": 0.61, "RPBE": 0.64}, {"member": "SiH₂Cl₂(g) → SiH₂Cl* + Cl*", "note": "No saddle was found. Its own record lists a doubt. In its lowest product a bond of the surface's own has opened. Its reaction energy is for the product in which SiH₂Cl goes to the Al adatom and Cl to the Al rest atom, and its other values are for a path on which SiH₂Cl goes to the Al rest atom and Cl to the Al adatom.", "r²SCAN+rVV10": 0.0}, {"member": "SiH₄(g) → SiH₃* + H*", "note": "Other bonds changed too, so its value isn't this step's."}, {"member": "Si₂H₆(g) → SiH₃* + SiH₃*", "note": "Its own record lists a doubt. Its saddle is very loose, or another motion's.", "r²SCAN+rVV10": 0.15, "HSE06-D3(BJ)": 0.23, "rev-vdW-DF2": 0.14, "RPBE": 0.04}, {"member": "Zn(C₂H₅)₂(g) → ZnC₂H₅* + C₂H₅*", "note": "A path with no barrier was found. The rise from the adsorbed complex is unknown."}], "agreement": {"margin": 0.03, "all methods but RPBE": {"on_each_member's_sign": {"agree": 8, "disagree": 0}, "on_each_pair's_order": {"agree": 24, "disagree": 1, "too_close_to_tell": 3}}, "all methods": {"on_each_member's_sign": {"agree": 8, "disagree": 0}, "on_each_pair's_order": {"agree": 22, "disagree": 3, "too_close_to_tell": 3}}, "HSE06-D3(BJ) against r²SCAN+rVV10": {"on_each_member's_sign": {"agree": 8, "disagree": 0}, "on_each_pair's_order": {"agree": 24, "disagree": 1, "too_close_to_tell": 3}, "mean_difference": 0.1, "mean_absolute_difference_as_percent_of_the_mean_size": 21.1, "mean_absolute_difference_in_changes_between_members_as_percent_of_their_mean_size": 22.8}, "rev-vdW-DF2 against r²SCAN+rVV10": {"on_each_member's_sign": {"agree": 8, "disagree": 0}, "on_each_pair's_order": {"agree": 28, "disagree": 0}, "mean_difference": -0.0313, "mean_absolute_difference_as_percent_of_the_mean_size": 6.6, "mean_absolute_difference_in_changes_between_members_as_percent_of_their_mean_size": 9.0}, "RPBE against r²SCAN+rVV10": {"on_each_member's_sign": {"agree": 8, "disagree": 0}, "on_each_pair's_order": {"agree": 26, "disagree": 2}, "mean_difference": 0.0175, "mean_absolute_difference_as_percent_of_the_mean_size": 12.7, "mean_absolute_difference_in_changes_between_members_as_percent_of_their_mean_size": 31.0}}}, {"quantity": "the saddle's energy from the gas, in eV", "methods_and_checks": ["Plane-wave PAW DFT on slabs in VASP 6.6.1, with no zero-point terms. A learned potential proposed the structures, r²SCAN+rVV10 converged them, and any other method is a single point on those. This sort of step missed our check against measurements. Against 3 measured activation energies of hydrides' and HCl's sticking on Si(001) and Ge(001), with zero-point terms added and the lowest of our mechanisms for each, r²SCAN+rVV10 was off by 0.33 eV on average (98% of their mean size), and too low in each. On the same structures the error was 0.26 eV (77%) in HSE06-D3(BJ), 0.21 eV (62%) in rev-vdW-DF2, 0.19 eV (57%) in RPBE. An apparent activation energy of sticking is only a rough measure of the saddle's energy from the gas. These checks, and any counts of repeated searches, are from calculations in our DFT code, another code. On our DFT code's structures for 81 cases, VASP's barriers and energies differed from that code's by a mean 0.016 eV in r²SCAN+rVV10 (1.4% of their mean size), by 0.009 eV or less in HSE06-D3(BJ) and RPBE (under 1%), and by 0.031 eV in rev-vdW-DF2 (3%). In the 38 quickest of 64 cases that were repeated whole, r²SCAN+rVV10's values differed by a median 0.013 eV (1%). But three of those searches ended with another path or site, and had values up to fourfold, or 1.5 eV, apart. RPBE has no dispersion term, so can put a state that dispersion binds, as it does a large adsorbed molecule, far too high. The methods' agreement is therefore also counted without it."], "members": [{"member": "Al(CH₃)₃(g) → Al(CH₃)₂* + CH₃*", "note": "A path with no barrier was found."}, {"member": "AsH₃(g) → AsH₂* + H*", "note": "Its own record lists a doubt. In its lowest product a bond of the surface's own has opened. In its lowest product a fragment is also bonded to a further atom of the surface, and other members may have missed such a form.", "r²SCAN+rVV10": -0.65, "HSE06-D3(BJ)": -0.89, "rev-vdW-DF2": -0.56, "RPBE": 0.05}, {"member": "B(C₂H₅)₃(g) → B(C₂H₅)₂* + C₂H₅*", "r²SCAN+rVV10": -0.68, "HSE06-D3(BJ)": -0.98, "rev-vdW-DF2": -0.58, "RPBE": 0.99}, {"member": "H₂(g) → H* + H*", "r²SCAN+rVV10": -0.24, "HSE06-D3(BJ)": -0.25, "rev-vdW-DF2": -0.16, "RPBE": 0.08}, {"member": "H₂O(g) → OH* + H*", "r²SCAN+rVV10": -1.55, "HSE06-D3(BJ)": -1.41, "rev-vdW-DF2": -1.39, "RPBE": -0.86}, {"member": "NH₂N(CH₃)₂(g) → NH₂* + N(CH₃)₂*", "r²SCAN+rVV10": -1.39, "HSE06-D3(BJ)": -1.15, "rev-vdW-DF2": -1.24, "RPBE": -0.31}, {"member": "NH₃(g) → NH₂* + H*", "note": "Its own record lists a doubt. In its lowest product a bond of the surface's own has opened. In its lowest product a fragment is also bonded to a further atom of the surface, and other members may have missed such a form.", "r²SCAN+rVV10": -1.21, "HSE06-D3(BJ)": -1.15, "rev-vdW-DF2": -1.09, "RPBE": -0.48}, {"member": "PH₃(g) → PH₂* + H*", "note": "Its own record lists a doubt.", "r²SCAN+rVV10": -0.73, "HSE06-D3(BJ)": -0.91, "rev-vdW-DF2": -0.68, "RPBE": -0.07}, {"member": "SiH₂Cl₂(g) → SiH₂Cl* + Cl*", "note": "A path with no barrier was found."}, {"member": "SiH₄(g) → SiH₃* + H*", "note": "Its own record lists a doubt. Its barrier is out of a deeper well, in which a bond has already changed.", "r²SCAN+rVV10": -0.39, "HSE06-D3(BJ)": -0.57, "rev-vdW-DF2": -0.35, "RPBE": 0.17}, {"member": "Si₂H₆(g) → SiH₃* + SiH₃*", "note": "Its own record lists a doubt. Its saddle is very loose, or another motion's.", "r²SCAN+rVV10": -0.8, "HSE06-D3(BJ)": -0.98, "rev-vdW-DF2": -0.7, "RPBE": -0.03}, {"member": "Zn(C₂H₅)₂(g) → ZnC₂H₅* + C₂H₅*", "note": "A path with no barrier was found."}], "agreement": {"margin": 0.03, "all methods but RPBE": {"on_each_member's_sign": {"agree": 9, "disagree": 0}, "on_each_pair's_order": {"agree": 30, "disagree": 1, "too_close_to_tell": 5}}, "all methods": {"on_each_member's_sign": {"agree": 4, "disagree": 4, "too_close_to_tell": 1}, "on_each_pair's_order": {"agree": 26, "disagree": 7, "too_close_to_tell": 3}}, "HSE06-D3(BJ) against r²SCAN+rVV10": {"on_each_member's_sign": {"agree": 9, "disagree": 0}, "on_each_pair's_order": {"agree": 31, "disagree": 1, "too_close_to_tell": 4}, "mean_difference": -0.0722, "mean_absolute_difference_as_percent_of_the_mean_size": 20.0, "mean_absolute_difference_in_changes_between_members_as_percent_of_their_mean_size": 41.7}, "rev-vdW-DF2 against r²SCAN+rVV10": {"on_each_member's_sign": {"agree": 9, "disagree": 0}, "on_each_pair's_order": {"agree": 34, "disagree": 0, "too_close_to_tell": 2}, "mean_difference": 0.0989, "mean_absolute_difference_as_percent_of_the_mean_size": 11.6, "mean_absolute_difference_in_changes_between_members_as_percent_of_their_mean_size": 9.2}, "RPBE against r²SCAN+rVV10": {"on_each_member's_sign": {"agree": 4, "disagree": 4, "too_close_to_tell": 1}, "on_each_pair's_order": {"agree": 29, "disagree": 5, "too_close_to_tell": 2}, "mean_difference": 0.798, "mean_absolute_difference_as_percent_of_the_mean_size": 94.0, "mean_absolute_difference_in_changes_between_members_as_percent_of_their_mean_size": 76.2}}}, {"quantity": "the adsorption energy, in eV", "methods_and_checks": ["Plane-wave PAW DFT on slabs in VASP 6.6.1, with no zero-point terms. A learned potential proposed the structures, r²SCAN+rVV10 converged them, and any other method is a single point on those. This sort of step missed our check against measurements. Against 3 measured activation energies of hydrides' and HCl's sticking on Si(001) and Ge(001), with zero-point terms added and the lowest of our mechanisms for each, r²SCAN+rVV10 was off by 0.33 eV on average (98% of their mean size), and too low in each. On the same structures the error was 0.26 eV (77%) in HSE06-D3(BJ), 0.21 eV (62%) in rev-vdW-DF2, 0.19 eV (57%) in RPBE. An apparent activation energy of sticking is only a rough measure of the saddle's energy from the gas. These checks, and any counts of repeated searches, are from calculations in our DFT code, another code. On our DFT code's structures for 81 cases, VASP's barriers and energies differed from that code's by a mean 0.016 eV in r²SCAN+rVV10 (1.4% of their mean size), by 0.009 eV or less in HSE06-D3(BJ) and RPBE (under 1%), and by 0.031 eV in rev-vdW-DF2 (3%). In the 38 quickest of 64 cases that were repeated whole, r²SCAN+rVV10's values differed by a median 0.013 eV (1%). But three of those searches ended with another path or site, and had values up to fourfold, or 1.5 eV, apart. RPBE has no dispersion term, so can put a state that dispersion binds, as it does a large adsorbed molecule, far too high. The methods' agreement is therefore also counted without it."], "members": [{"member": "Al(CH₃)₃(g) → Al(CH₃)₂* + CH₃*", "note": "Its own record lists a doubt. A deeper minimum, in which a bond had already parted, isn't counted. ", "r²SCAN+rVV10": -2.11, "HSE06-D3(BJ)": -2.39, "rev-vdW-DF2": -1.87, "RPBE": -0.87}, {"member": "AsH₃(g) → AsH₂* + H*", "note": "Its own record lists a doubt. In its lowest product a bond of the surface's own has opened. In its lowest product a fragment is also bonded to a further atom of the surface, and other members may have missed such a form.", "r²SCAN+rVV10": -1.16, "HSE06-D3(BJ)": -1.46, "rev-vdW-DF2": -1.02, "RPBE": -0.46}, {"member": "B(C₂H₅)₃(g) → B(C₂H₅)₂* + C₂H₅*", "r²SCAN+rVV10": -1.4, "HSE06-D3(BJ)": -1.73, "rev-vdW-DF2": -1.29, "RPBE": 0.27}, {"member": "H₂(g) → H* + H*", "r²SCAN+rVV10": -0.31, "HSE06-D3(BJ)": -0.38, "rev-vdW-DF2": -0.22, "RPBE": -0.02}, {"member": "H₂O(g) → OH* + H*", "r²SCAN+rVV10": -1.87, "HSE06-D3(BJ)": -1.83, "rev-vdW-DF2": -1.67, "RPBE": -1.19}, {"member": "NH₂N(CH₃)₂(g) → NH₂* + N(CH₃)₂*", "r²SCAN+rVV10": -1.82, "HSE06-D3(BJ)": -1.87, "rev-vdW-DF2": -1.66, "RPBE": -0.71}, {"member": "NH₃(g) → NH₂* + H*", "note": "Its own record lists a doubt. In its lowest product a bond of the surface's own has opened. In its lowest product a fragment is also bonded to a further atom of the surface, and other members may have missed such a form.", "r²SCAN+rVV10": -2.12, "HSE06-D3(BJ)": -2.2, "rev-vdW-DF2": -1.94, "RPBE": -1.4}, {"member": "PH₃(g) → PH₂* + H*", "note": "Its own record lists a doubt.", "r²SCAN+rVV10": -1.4, "HSE06-D3(BJ)": -1.64, "rev-vdW-DF2": -1.29, "RPBE": -0.7}, {"member": "SiH₄(g) → SiH₃* + H*", "note": "Its own record lists a doubt. Its barrier is out of a deeper well, in which a bond has already changed.", "r²SCAN+rVV10": -0.58, "HSE06-D3(BJ)": -0.74, "rev-vdW-DF2": -0.53, "RPBE": 0.03}, {"member": "Si₂H₆(g) → SiH₃* + SiH₃*", "note": "Its own record lists a doubt.", "r²SCAN+rVV10": -0.95, "HSE06-D3(BJ)": -1.21, "rev-vdW-DF2": -0.84, "RPBE": -0.07}, {"member": "Zn(C₂H₅)₂(g) → ZnC₂H₅* + C₂H₅*", "r²SCAN+rVV10": -0.92, "HSE06-D3(BJ)": -1.15, "rev-vdW-DF2": -0.77, "RPBE": 0.35}], "agreement": {"margin": 0.03, "all methods but RPBE": {"on_each_member's_sign": {"agree": 11, "disagree": 0}, "on_each_pair's_order": {"agree": 51, "disagree": 2, "too_close_to_tell": 2}}, "all methods": {"on_each_member's_sign": {"agree": 7, "disagree": 2, "too_close_to_tell": 2}, "on_each_pair's_order": {"agree": 42, "disagree": 11, "too_close_to_tell": 2}}, "HSE06-D3(BJ) against r²SCAN+rVV10": {"on_each_member's_sign": {"agree": 11, "disagree": 0}, "on_each_pair's_order": {"agree": 51, "disagree": 1, "too_close_to_tell": 3}, "mean_difference": -0.178, "mean_absolute_difference_as_percent_of_the_mean_size": 13.9, "mean_absolute_difference_in_changes_between_members_as_percent_of_their_mean_size": 19.6}, "rev-vdW-DF2 against r²SCAN+rVV10": {"on_each_member's_sign": {"agree": 11, "disagree": 0}, "on_each_pair's_order": {"agree": 51, "disagree": 0, "too_close_to_tell": 4}, "mean_difference": 0.14, "mean_absolute_difference_as_percent_of_the_mean_size": 10.5, "mean_absolute_difference_in_changes_between_members_as_percent_of_their_mean_size": 8.7}, "RPBE against r²SCAN+rVV10": {"on_each_member's_sign": {"agree": 7, "disagree": 2, "too_close_to_tell": 2}, "on_each_pair's_order": {"agree": 43, "disagree": 8, "too_close_to_tell": 4}, "mean_difference": 0.897, "mean_absolute_difference_as_percent_of_the_mean_size": 67.4, "mean_absolute_difference_in_changes_between_members_as_percent_of_their_mean_size": 61.1}}}, {"quantity": "the reaction energy, in eV", "methods_and_checks": ["Plane-wave PAW DFT on slabs in VASP 6.6.1, with no zero-point terms. A learned potential proposed the structures, r²SCAN+rVV10 converged them, and any other method is a single point on those. This sort of step missed our check against measurements. Against 3 measured activation energies of hydrides' and HCl's sticking on Si(001) and Ge(001), with zero-point terms added and the lowest of our mechanisms for each, r²SCAN+rVV10 was off by 0.33 eV on average (98% of their mean size), and too low in each. On the same structures the error was 0.26 eV (77%) in HSE06-D3(BJ), 0.21 eV (62%) in rev-vdW-DF2, 0.19 eV (57%) in RPBE. An apparent activation energy of sticking is only a rough measure of the saddle's energy from the gas. These checks, and any counts of repeated searches, are from calculations in our DFT code, another code. On our DFT code's structures for 81 cases, VASP's barriers and energies differed from that code's by a mean 0.016 eV in r²SCAN+rVV10 (1.4% of their mean size), by 0.009 eV or less in HSE06-D3(BJ) and RPBE (under 1%), and by 0.031 eV in rev-vdW-DF2 (3%). In the 38 quickest of 64 cases that were repeated whole, r²SCAN+rVV10's values differed by a median 0.013 eV (1%). But three of those searches ended with another path or site, and had values up to fourfold, or 1.5 eV, apart. RPBE has no dispersion term, so can put a state that dispersion binds, as it does a large adsorbed molecule, far too high. The methods' agreement is therefore also counted without it."], "members": [{"member": "Al(CH₃)₃(g) → Al(CH₃)₂* + CH₃*", "note": "Its own record lists a doubt. A deeper minimum, in which a bond had already parted, isn't counted. ", "r²SCAN+rVV10": -2.56, "HSE06-D3(BJ)": -2.88, "rev-vdW-DF2": -2.4, "RPBE": -1.49}, {"member": "AsH₃(g) → AsH₂* + H*", "note": "Its own record lists a doubt. In its lowest product a bond of the surface's own has opened. In its lowest product a fragment is also bonded to a further atom of the surface, and other members may have missed such a form.", "r²SCAN+rVV10": -2.32, "HSE06-D3(BJ)": -2.58, "rev-vdW-DF2": -2.13, "RPBE": -1.48}, {"member": "B(C₂H₅)₃(g) → B(C₂H₅)₂* + C₂H₅*", "r²SCAN+rVV10": -1.13, "HSE06-D3(BJ)": -1.36, "rev-vdW-DF2": -1.01, "RPBE": 0.5}, {"member": "H₂(g) → H* + H*", "r²SCAN+rVV10": -1.49, "HSE06-D3(BJ)": -1.56, "rev-vdW-DF2": -1.39, "RPBE": -1.07}, {"member": "H₂O(g) → OH* + H*", "r²SCAN+rVV10": -2.76, "HSE06-D3(BJ)": -2.65, "rev-vdW-DF2": -2.57, "RPBE": -2.01}, {"member": "NH₂N(CH₃)₂(g) → NH₂* + N(CH₃)₂*", "r²SCAN+rVV10": -4.69, "HSE06-D3(BJ)": -4.69, "rev-vdW-DF2": -4.38, "RPBE": -3.81}, {"member": "NH₃(g) → NH₂* + H*", "note": "Its own record lists a doubt. In its lowest product a bond of the surface's own has opened. In its lowest product a fragment is also bonded to a further atom of the surface, and other members may have missed such a form.", "r²SCAN+rVV10": -2.62, "HSE06-D3(BJ)": -2.49, "rev-vdW-DF2": -2.29, "RPBE": -1.71}, {"member": "PH₃(g) → PH₂* + H*", "note": "Other bonds changed too, so its value isn't this step's."}, {"member": "SiH₂Cl₂(g) → SiH₂Cl* + Cl*", "note": "Its own record lists a doubt. In its lowest product a bond of the surface's own has opened. Its reaction energy is for the product in which SiH₂Cl goes to the Al adatom and Cl to the Al rest atom, and its other values are for a path on which SiH₂Cl goes to the Al rest atom and Cl to the Al adatom.", "r²SCAN+rVV10": -2.54, "HSE06-D3(BJ)": -2.87, "rev-vdW-DF2": -2.5, "RPBE": -1.24}, {"member": "SiH₄(g) → SiH₃* + H*", "note": "Other bonds changed too, so its value isn't this step's."}, {"member": "Si₂H₆(g) → SiH₃* + SiH₃*", "note": "Other bonds changed too, so its value isn't this step's."}, {"member": "Zn(C₂H₅)₂(g) → ZnC₂H₅* + C₂H₅*", "r²SCAN+rVV10": -2.17, "HSE06-D3(BJ)": -2.43, "rev-vdW-DF2": -2.06, "RPBE": -0.96}], "agreement": {"margin": 0.03, "all methods but RPBE": {"on_each_member's_sign": {"agree": 9, "disagree": 0}, "on_each_pair's_order": {"agree": 30, "disagree": 5, "too_close_to_tell": 1}}, "all methods": {"on_each_member's_sign": {"agree": 8, "disagree": 1}, "on_each_pair's_order": {"agree": 27, "disagree": 8, "too_close_to_tell": 1}}, "HSE06-D3(BJ) against r²SCAN+rVV10": {"on_each_member's_sign": {"agree": 9, "disagree": 0}, "on_each_pair's_order": {"agree": 30, "disagree": 5, "too_close_to_tell": 1}, "mean_difference": -0.137, "mean_absolute_difference_as_percent_of_the_mean_size": 7.7, "mean_absolute_difference_in_changes_between_members_as_percent_of_their_mean_size": 20.0}, "rev-vdW-DF2 against r²SCAN+rVV10": {"on_each_member's_sign": {"agree": 9, "disagree": 0}, "on_each_pair's_order": {"agree": 33, "disagree": 2, "too_close_to_tell": 1}, "mean_difference": 0.172, "mean_absolute_difference_as_percent_of_the_mean_size": 7.0, "mean_absolute_difference_in_changes_between_members_as_percent_of_their_mean_size": 10.5}, "RPBE against r²SCAN+rVV10": {"on_each_member's_sign": {"agree": 8, "disagree": 1}, "on_each_pair's_order": {"agree": 32, "disagree": 2, "too_close_to_tell": 2}, "mean_difference": 1.0, "mean_absolute_difference_as_percent_of_the_mean_size": 40.4, "mean_absolute_difference_in_changes_between_members_as_percent_of_their_mean_size": 38.7}}}]}